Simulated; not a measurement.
{"formula": "C9H3Cl2NO2S", "space_group": "C2/c", "property": "orbital make-up of the electronic states", "method": {"name": "r²SCAN+rVV10, with Löwdin's projections of the states", "program": "our DFT code", "known_error": "In our tests on 61 crystals, our DFT code and VASP agreed within 0.05 eV on a centre and 1 point on a share nine times in ten, but another choice of orbitals often changes a share by 10 to 60% of itself, and typically moves a centre by 0.1 eV, or by 0.3 for an early metal's d and 0.7 for a metal's p."}, "notes": ["Our DFT code projects the states on free atoms' orbitals, made orthogonal by Löwdin's method, and our own script averages over energy, so counts and shares are approximate.", "A shell's centre is the mean energy of the middle 80% of its filled states, over all its element's atoms, and its marks are the means around their 10% and 90% points. Its count includes its share of the bonds, so a formally empty shell has one too.", "What a shell has below the lowest energy that is counted, as in the 2s bands of N, O and F, is left out, so its count can be short.", "Energies are from the valence-band top, and states are counted down to −12 eV. A shell may have gaps between its marks, so its centre is a mean and needn't be a level. Weight in a distant band can pull a mark far out, and the centre too.", "The shares of the highest filled and the lowest empty state are means over any states that are degenerate with them. Those within 0.3 eV can differ, since a flatter band nearby can outweigh that state.", "The rest of the states lies in shells that aren't named, such as most elements' outer s, or in no orbital, as between the atoms.", "The remaining notes are on the crystal's structure and ground state.", "In a crystal of molecules, the gap in r²SCAN+rVV10 was typically 35 to 45% narrower than by G₀W₀ in our tests."], "values": {"filled_shells": {"C 2p": {"electrons_per_atom": 2.4, "centre_eV": -5.55, "lower_mark_eV": -9.7, "upper_mark_eV": -1.0}, "H 1s": {"electrons_per_atom": 0.6, "centre_eV": -6.76, "lower_mark_eV": -9.8, "upper_mark_eV": -4.9}, "O 2p": {"electrons_per_atom": 4.0, "centre_eV": -5.88, "lower_mark_eV": -9.7, "upper_mark_eV": -1.7}, "N 2p": {"electrons_per_atom": 3.3, "centre_eV": -4.27, "lower_mark_eV": -9.1, "upper_mark_eV": -2.2}, "S 3p": {"electrons_per_atom": 3.7, "centre_eV": -3.74, "lower_mark_eV": -6.6, "upper_mark_eV": -0.7}, "Cl 3p": {"electrons_per_atom": 5.0, "centre_eV": -3.95, "lower_mark_eV": -7.2, "upper_mark_eV": -2.1}}, "shares_within_0.3_eV_of_the_valence_band_top_percent": {"C 2p": 44, "O 2p": 28, "S 3p": 20, "Cl 3p": 5, "N 2p": 1, "the rest": 2}, "shares_within_0.3_eV_of_the_conduction_band_bottom_percent": {"C 2p": 64, "N 2p": 23, "O 2p": 4, "Cl 3p": 2, "the rest": 7}, "shares_of_the_highest_filled_state_percent": {"C 2p": 42, "O 2p": 32, "S 3p": 19, "Cl 3p": 4, "N 2p": 1, "the rest": 2}, "shares_of_the_lowest_empty_state_percent": {"C 2p": 63, "N 2p": 24, "O 2p": 4, "Cl 3p": 1, "the rest": 8}}, "structure": {"cell": {"a": 18.091, "b": 5.794, "c": 18.67, "beta": 111.01}, "sites": [["C", "8f", 0.0297, 0.1904, 0.1145], ["C", "8f", 0.072, 0.1692, 0.0674], ["C", "8f", 0.1017, 0.1842, 0.6293], ["C", "8f", 0.113, 0.0431, 0.576], ["C", "8f", 0.1166, 0.2741, 0.9713], ["C", "8f", 0.1503, 0.3794, 0.8695], ["C", "8f", 0.1577, 0.0646, 0.9799], ["C", "8f", 0.1949, 0.1802, 0.8745], ["C", "8f", 0.1981, 0.0199, 0.9311], ["H", "8f", 0.009, 0.3298, 0.383], ["H", "8f", 0.1262, 0.353, 0.6472], ["H", "8f", 0.2316, 0.138, 0.4367], ["O", "8f", 0.0759, 0.3367, 0.0168], ["O", "8f", 0.1603, 0.0955, 0.5346], ["N", "8f", 0.1139, 0.4244, 0.9177], ["S", "8f", 0.0415, 0.0527, 0.6701], ["Cl", "8f", 0.138, 0.4198, 0.2973], ["Cl", "8f", 0.2449, 0.1299, 0.8133]], "relaxed_in": "r²SCAN+rVV10", "starting_structure": "a measured one from the Crystallography Open Database"}, "ground_state": {"method": "r²SCAN+rVV10", "program": "our DFT code", "energy_above_hull_meV_per_atom": 347, "magnetic_order": "none"}, "run_times": {"this_property": ["Our DFT code, r²SCAN+rVV10 single point with density of states (72 atoms, 5×5×5 k-mesh, 10×10×10 k-mesh for the density of states): 24 min on 16 vCPUs (Intel Xeon)."]}}